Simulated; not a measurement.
{"material": "amorphous Al₀.₅Ti₀.₅O₁.₀₇N₀.₄₆ on Ge₇Sn", "family": "amorphous insulators on silicon, germanium and other cubic channels", "design": {"channel": "Ge7Sn", "host": "Al", "guest": "Ti", "share": 0.5, "nitrogen": 0.3}, "what": "one periodic stack of amorphous Al₀.₅Ti₀.₅O₁.₀₇N₀.₄₆ and Ge₇Sn(001), with two interfaces", "formula": "Al30Sn12Ti30Ge76N32O73", "method": "A stack is periodic, with two abrupt interfaces on Ge₇Sn(001), and has no native oxide, interlayer, hydrogen or fixed charge. The insulator has just enough extra anions to take the electrons of the faces' cut bonds. The channel is an unstrained, ordered cell of eight atoms, and not a random alloy. The insulator was melted and quenched between the faces by the learned potential PET-MAD, with every mass set to 25 u, under restraints that keep the channel whole, its back bonds free of anions, the anions apart and the film unpolarised. Then r²SCAN relaxed it for up to about eight steps at one k-point, with the channel's inner planes held, and lined up the two sides by the potentials at their atoms. The insulator's edges are medians over 6 cells of the glass alone, which PET-MAD quenched and r²SCAN relaxed. They are from PBE0 with 1/ε∞ of exact exchange, in one snapshot of PET-MAD's zero-point and 300 K vibrations. The channel's edges are HSE06's at r²SCAN's lattice, with the valence edge raised as spin–orbit coupling raises r²SCAN's. The code is our DFT code, but for the channel's lattice and spin–orbit shift and the glass's ε∞, which are VASP's.", "check_against_measurements": {"summary": "This method failed its check, against internal photoemission from one group on 12 channels and photoemission from seven groups on silicon. Between channels, a change in the insulator's conduction edge over the channel's valence edge was 0.68 eV off (root mean square), where 0.5 was allowed and predicting no change gives 0.70. A change of insulator was 0.69 eV off for electrons, against 0.64, and 0.87 for holes, against 0.92. Without silica, both were about twice as far off as predicting no change. Against internal photoemission, the conduction edges of insulators other than silica lay 0.5 eV too low on silicon, on average, and 0.5 eV too high on germanium. Barriers for holes were 0.7 eV too high on average, and Al₂O₃'s and HfO₂'s on silicon 0.9 to 2.3 eV too high. Nine of the alloy channels weren't compared, SiGe among them. The channel's gap, which the barrier for electrons subtracts, is unchecked, as are the density, the permittivity and the bonds.", "properties": {}}, "caveats": ["The potential feels no long-range field, and it sets where the ions near the interface end up, and so the interface's dipole. Melting eight pairs again in r²SCAN moved their mean barriers by up to 0.7 eV, and the standard errors leave that out.", "A stack has a gap if r²SCAN gives it over 0.3 eV at its one k-point. The others are averaged in, and the mean is unsound if they are the majority.", "By our own rule, a cell is partly crystallised if its cations' strongest Bragg peak is over half a perfect crystal's. Glassy ones have 0.15 to 0.4 of it, and some lie between.", "The hybrid's gaps of these glasses can miss those of real films by about 2 eV either way. Silica's is 9.9 eV against a measured 8.9 (Afanas'ev and Stesmans, 2000)."], "caution": "Some of these results are doubtful; see the notes after them.", "against_photoemission": "This very pair wasn't compared. In the check's Al₂O₃ on Ge₇Sn, the insulator's conduction edge over the channel's valence edge is within 0.1 eV of one group's measured value, and the barrier for holes is 0.97 eV above what follows from that group's gap of the insulator. Nitrogen moves the valence edge, and this design may miss by another amount.", "this_stack": {"electron_barrier_ev": null, "hole_barrier_ev": null, "r2scan_gap_at_one_k_point_ev": 0.044}, "mean_of_all_stacks": {"electron_barrier_ev": null, "hole_barrier_ev": null, "percent_with_a_gap": 40.0}, "partly_crystallised": false, "strongest_bragg_peak_of_the_cations": 0.199, "mean_atom_of_the_channel_faces": {"bonds_to_insulator_anions": 1.812, "bonds_to_insulator_cations": 0.062, "bonds_along_the_face": 0.125, "share_with_under_four_bonds": 0.062}, "largest_force_left_ev_angstrom": 0.107, "quench_ps": 13.8, "structure_from_learned_potential": {"lattice_angstrom": [[11.592, 0.0, 0.0], [0.0, 11.592, 0.0], [0.0, 0.0, 31.87]], "sites_fractional": [["Ge", 0.0195, 0.0278, 0.4657], ["Ge", 0.2121, 0.2415, 0.4486], ["Ge", 0.9353, 0.4351, 0.4608], ["Ge", 0.2376, 0.7714, 0.4676], ["Ge", 0.52, 0.0238, 0.4478], ["Ge", 0.718, 0.2484, 0.4471], ["Ge", 0.5368, 0.5328, 0.467], ["Ge", 0.7176, 0.7648, 0.4566], ["Ge", 0.0946, 0.3746, 0.4084], ["Sn", 0.367, 0.1327, 0.4053], ["Ge", 0.1239, 0.8877, 0.4163], ["Sn", 0.3638, 0.6228, 0.4222], ["Ge", 0.6166, 0.3952, 0.4086], ["Sn", 0.8695, 0.1163, 0.4113], ["Ge", 0.6167, 0.8796, 0.4035], ["Sn", 0.8757, 0.6295, 0.4201], ["Ge", 0.9943, 0.245, 0.3619], ["Ge", 0.2426, 0.9926, 0.3632], ["Ge", 0.0049, 0.7555, 0.3686], ["Ge", 0.239, 0.4955, 0.3679], ["Ge", 0.5036, 0.2629, 0.3629], ["Ge", 0.746, 0.9928, 0.3612], ["Ge", 0.4904, 0.7455, 0.3659], ["Ge", 0.7528, 0.5071, 0.3652], ["Ge", 0.125, 0.125, 0.3198], ["Ge", 0.375, 0.375, 0.3198], ["Ge", 0.125, 0.625, 0.3198], ["Ge", 0.375, 0.875, 0.3198], ["Ge", 0.625, 0.125, 0.3198], ["Ge", 0.875, 0.375, 0.3198], ["Ge", 0.625, 0.625, 0.3198], ["Ge", 0.875, 0.875, 0.3198], ["Ge", 0.0041, 0.9959, 0.2758], ["Ge", 0.2459, 0.2541, 0.2758], ["Ge", 0.0041, 0.4959, 0.2758], ["Ge", 0.2459, 0.7541, 0.2758], ["Ge", 0.5041, 0.9959, 0.2758], ["Ge", 0.7459, 0.2541, 0.2758], ["Ge", 0.5041, 0.4959, 0.2758], ["Ge", 0.7459, 0.7541, 0.2758], ["Ge", 0.125, 0.375, 0.2288], ["Sn", 0.375, 0.125, 0.2288], ["Ge", 0.125, 0.875, 0.2288], ["Sn", 0.375, 0.625, 0.2288], ["Ge", 0.625, 0.375, 0.2288], ["Sn", 0.875, 0.125, 0.2288], ["Ge", 0.625, 0.875, 0.2288], ["Sn", 0.875, 0.625, 0.2288], ["Ge", 0.0041, 0.2541, 0.1819], ["Ge", 0.2459, 0.9959, 0.1819], ["Ge", 0.0041, 0.7541, 0.1819], ["Ge", 0.2459, 0.4959, 0.1819], ["Ge", 0.5041, 0.2541, 0.1819], ["Ge", 0.7459, 0.9959, 0.1819], ["Ge", 0.5041, 0.7541, 0.1819], ["Ge", 0.7459, 0.4959, 0.1819], ["Ge", 0.125, 0.125, 0.1379], ["Ge", 0.375, 0.375, 0.1379], ["Ge", 0.125, 0.625, 0.1379], ["Ge", 0.375, 0.875, 0.1379], ["Ge", 0.625, 0.125, 0.1379], ["Ge", 0.875, 0.375, 0.1379], ["Ge", 0.625, 0.625, 0.1379], ["Ge", 0.875, 0.875, 0.1379], ["Ge", 0.9944, 0.0081, 0.0933], ["Ge", 0.2604, 0.2434, 0.0933], ["Ge", 0.0095, 0.4927, 0.09], ["Ge", 0.2433, 0.7589, 0.0926], ["Ge", 0.5099, 0.9942, 0.0914], ["Ge", 0.744, 0.2624, 0.0914], ["Ge", 0.4949, 0.5067, 0.096], ["Ge", 0.7609, 0.7454, 0.0938], ["Ge", 0.1454, 0.368, 0.048], ["Sn", 0.4006, 0.133, 0.0398], ["Ge", 0.124, 0.8908, 0.0496], ["Sn", 0.3773, 0.6349, 0.0445], ["Ge", 0.6227, 0.402, 0.0495], ["Sn", 0.8749, 0.1411, 0.0409], ["Ge", 0.6452, 0.8724, 0.0491], ["Sn", 0.891, 0.6316, 0.0388], ["Ge", 0.0469, 0.2406, 0.997], ["Ge", 0.2292, 0.0246, 0.002], ["Ge", 0.0, 0.8007, 0.9949], ["Ge", 0.2771, 0.4738, 0.9991], ["Ge", 0.51, 0.301, 0.9956], ["Ge", 0.7724, 0.9774, 0.9964], ["Ge", 0.5464, 0.7358, 0.0026], ["Ge", 0.6983, 0.5611, 0.0015], ["N", 0.171, 0.2828, 0.5651], ["Ti", 0.9802, 0.294, 0.9017], ["O", 0.8305, 0.6108, 0.7191], ["N", 0.178, 0.4461, 0.7364], ["O", 0.4258, 0.9071, 0.5677], ["O", 0.4978, 0.6673, 0.8336], ["O", 0.2975, 0.3591, 0.6637], ["Ti", 0.1975, 0.638, 0.5653], ["N", 0.546, 0.2219, 0.7961], ["O", 0.6427, 0.2899, 0.5458], ["O", 0.3894, 0.3857, 0.9775], ["Al", 0.4658, 0.7193, 0.887], ["Al", 0.6962, 0.3712, 0.9225], ["Ti", 0.5211, 0.3064, 0.8481], ["O", 0.1467, 0.662, 0.7051], ["Al", 0.3011, 0.4799, 0.7717], ["Ti", 0.6694, 0.2788, 0.6566], ["Al", 0.1765, 0.9915, 0.6334], ["Al", 0.4252, 0.3873, 0.6919], ["Al", 0.4781, 0.6052, 0.724], ["N", 0.8146, 0.3442, 0.4814], ["O", 0.1342, 0.9042, 0.6795], ["Al", 0.7983, 0.4543, 0.6199], ["Ti", 0.8657, 0.0054, 0.9159], ["N", 0.8164, 0.9418, 0.5959], ["N", 0.982, 0.9853, 0.5196], ["Ti", 0.9339, 0.9429, 0.8239], ["Al", 0.1182, 0.3014, 0.7506], ["N", 0.4567, 0.9421, 0.4908], ["Al", 0.7414, 0.6215, 0.9077], ["Al", 0.949, 0.674, 0.6036], ["O", 0.119, 0.1462, 0.4783], ["O", 0.8214, 0.2085, 0.8089], ["O", 0.4487, 0.8732, 0.8781], ["N", 0.0576, 0.4016, 0.862], ["O", 0.474, 0.896, 0.7951], ["N", 0.1939, 0.2444, 0.7967], ["Al", 0.3629, 0.0075, 0.5325], ["O", 0.9494, 0.7783, 0.7308], ["O", 0.5956, 0.6492, 0.9011], ["Ti", 0.6006, 0.1421, 0.5307], ["N", 0.5661, 0.3164, 0.6986], ["N", 0.2966, 0.1106, 0.6384], ["O", 0.5437, 0.9685, 0.6566], ["O", 0.4953, 0.7535, 0.7322], ["O", 0.2989, 0.3152, 0.4857], ["O", 0.0503, 0.5641, 0.5858], ["O", 0.7897, 0.1717, 0.6306], ["Ti", 0.2875, 0.3585, 0.5401], ["O", 0.4061, 0.3419, 0.5828], ["O", 0.101, 0.6462, 0.8817], ["N", 0.6067, 0.1471, 0.4712], ["Ti", 0.0906, 0.1353, 0.553], ["O", 0.6561, 0.0326, 0.7827], ["Al", 0.9873, 0.8646, 0.6877], ["Ti", 0.8904, 0.0561, 0.6295], ["N", 0.1774, 0.7583, 0.5189], ["O", 0.6177, 0.1753, 0.8746], ["N", 0.6307, 0.0006, 0.5577], ["O", 0.0134, 0.9225, 0.898], ["Al", 0.4306, 0.7411, 0.7893], ["O", 0.7605, 0.5786, 0.8542], ["O", 0.8105, 0.607, 0.6087], ["O", 0.213, 0.0182, 0.5401], ["O", 0.9719, 0.2352, 0.5387], ["N", 0.135, 0.1253, 0.9743], ["O", 0.0793, 0.3166, 0.6571], ["O", 0.9694, 0.303, 0.7374], ["O", 0.8589, 0.709, 0.9186], ["N", 0.8118, 0.0082, 0.8595], ["Al", 0.6006, 0.5528, 0.8478], ["O", 0.2269, 0.6132, 0.6347], ["Ti", 0.2087, 0.3222, 0.8491], ["Al", 0.7933, 0.7545, 0.7396], ["N", 0.493, 0.8236, 0.9621], ["Ti", 0.0946, 0.8758, 0.5527], ["Al", 0.1995, 0.6516, 0.9269], ["N", 0.0509, 0.0643, 0.6055], ["O", 0.9648, 0.1296, 0.9171], ["O", 0.3326, 0.6932, 0.9103], ["N", 0.627, 0.7771, 0.5688], ["O", 0.5494, 0.4435, 0.8103], ["N", 0.8803, 0.3975, 0.5761], ["Al", 0.4492, 0.0889, 0.6702], ["Ti", 0.7679, 0.0091, 0.7374], ["O", 0.2366, 0.4852, 0.8218], ["O", 0.3472, 0.6791, 0.5768], ["N", 0.329, 0.0635, 0.8035], ["O", 0.232, 0.9854, 0.8729], ["Al", 0.9565, 0.3621, 0.6847], ["N", 0.8751, 0.9579, 0.771], ["N", 0.4227, 0.0946, 0.7263], ["O", 0.0232, 0.455, 0.5056], ["Al", 0.3986, 0.1917, 0.6004], ["O", 0.7826, 0.1271, 0.5272], ["Ti", 0.0903, 0.5382, 0.8363], ["Ti", 0.3416, 0.9151, 0.8344], ["Al", 0.1572, 0.7504, 0.6564], ["N", 0.8063, 0.393, 0.6732], ["O", 0.6035, 0.4205, 0.8822], ["N", 0.7274, 0.0379, 0.9462], ["Al", 0.2084, 0.2356, 0.6637], ["N", 0.8992, 0.9043, 0.9727], ["Al", 0.3503, 0.8188, 0.6001], ["Ti", 0.0327, 0.4044, 0.5594], ["O", 0.2521, 0.9519, 0.9529], ["O", 0.9988, 0.7487, 0.6485], ["O", 0.4007, 0.3825, 0.7476], ["N", 0.6131, 0.2718, 0.9557], ["N", 0.1538, 0.1921, 0.8815], ["Al", 0.6063, 0.1305, 0.9294], ["N", 0.1954, 0.8465, 0.6052], ["O", 0.2937, 0.7856, 0.8125], ["O", 0.6046, 0.5323, 0.7268], ["Ti", 0.486, 0.0545, 0.7781], ["Ti", 0.5595, 0.8313, 0.6864], ["Al", 0.5564, 0.8773, 0.5313], ["Ti", 0.1704, 0.4959, 0.6828], ["O", 0.5137, 0.5677, 0.6031], ["Ti", 0.6491, 0.6618, 0.6053], ["Ti", 0.0001, 0.6197, 0.7332], ["O", 0.7247, 0.869, 0.4988], ["Al", 0.1877, 0.0977, 0.8323], ["O", 0.4283, 0.1407, 0.5483], ["O", 0.7411, 0.3822, 0.7583], ["O", 0.4088, 0.7683, 0.6483], ["N", 0.6512, 0.7633, 0.6484], ["O", 0.3716, 0.3142, 0.8599], ["O", 0.0868, 0.7472, 0.9508], ["O", 0.0185, 0.3359, 0.9547], ["N", 0.6503, 0.3986, 0.6146], ["Ti", 0.6578, 0.9085, 0.6069], ["Ti", 0.4085, 0.925, 0.9327], ["O", 0.9352, 0.7751, 0.8412], ["Ti", 0.1285, 0.0606, 0.9151], ["O", 0.3771, 0.6071, 0.7646], ["O", 0.234, 0.5072, 0.5396], ["Ti", 0.9901, 0.7641, 0.8973], ["O", 0.5201, 0.1828, 0.6331], ["O", 0.4735, 0.0642, 0.938], ["Ti", 0.5442, 0.4204, 0.5731], ["Al", 0.7437, 0.4855, 0.7167], ["O", 0.7727, 0.1634, 0.721], ["Al", 0.8534, 0.6554, 0.8182], ["O", 0.4104, 0.5411, 0.6799], ["O", 0.7015, 0.8644, 0.7177], ["O", 0.6177, 0.6623, 0.4785], ["O", 0.1995, 0.5281, 0.9573], ["Ti", 0.7164, 0.1136, 0.8299], ["Al", 0.8307, 0.26, 0.7577], ["Al", 0.2929, 0.1535, 0.7566], ["O", 0.1902, 0.1946, 0.7174], ["O", 0.8295, 0.3252, 0.9018], ["O", 0.0614, 0.027, 0.8169], ["O", 0.008, 0.5072, 0.6863], ["Al", 0.3871, 0.6196, 0.6316], ["O", 0.7492, 0.7172, 0.7881], ["O", 0.8927, 0.9802, 0.6805], ["Ti", 0.8168, 0.2874, 0.5384], ["N", 0.985, 0.5833, 0.7914], ["Ti", 0.8075, 0.9728, 0.5373], ["Ti", 0.572, 0.3502, 0.7615], ["O", 0.9808, 0.7781, 0.565], ["O", 0.7342, 0.509, 0.9478], ["O", 0.5212, 0.4775, 0.5182]]}, "structure_after_r2scan": {"lattice_angstrom": [[11.592, 0.0, 0.0], [0.0, 11.592, 0.0], [0.0, 0.0, 31.87]], "sites_fractional": [["Ge", 0.0186, 0.0172, 0.466], ["Ge", 0.2125, 0.2313, 0.4494], ["Ge", 0.9334, 0.4245, 0.4629], ["Ge", 0.2323, 0.7566, 0.4676], ["Ge", 0.5195, 0.0147, 0.4492], ["Ge", 0.7172, 0.2395, 0.4492], ["Ge", 0.5339, 0.5188, 0.4678], ["Ge", 0.712, 0.7536, 0.4563], ["Ge", 0.0942, 0.3674, 0.4097], ["Sn", 0.3692, 0.1264, 0.4059], ["Ge", 0.1235, 0.8815, 0.4162], ["Sn", 0.365, 0.6146, 0.4218], ["Ge", 0.6177, 0.3869, 0.4093], ["Sn", 0.8697, 0.1115, 0.4123], ["Ge", 0.6165, 0.8743, 0.4033], ["Sn", 0.8745, 0.6211, 0.4211], ["Ge", 0.9928, 0.2418, 0.3622], ["Ge", 0.2417, 0.9902, 0.3633], ["Ge", 0.0038, 0.7511, 0.3688], ["Ge", 0.2361, 0.4917, 0.3678], ["Ge", 0.502, 0.2601, 0.3631], ["Ge", 0.7452, 0.9905, 0.3616], ["Ge", 0.4895, 0.7429, 0.3655], ["Ge", 0.7497, 0.5023, 0.3655], ["Ge", 0.125, 0.125, 0.3198], ["Ge", 0.375, 0.375, 0.3198], ["Ge", 0.125, 0.625, 0.3198], ["Ge", 0.375, 0.875, 0.3198], ["Ge", 0.625, 0.125, 0.3198], ["Ge", 0.875, 0.375, 0.3198], ["Ge", 0.625, 0.625, 0.3198], ["Ge", 0.875, 0.875, 0.3198], ["Ge", 0.0041, 0.9959, 0.2758], ["Ge", 0.2459, 0.2541, 0.2758], ["Ge", 0.0041, 0.4959, 0.2758], ["Ge", 0.2459, 0.7541, 0.2758], ["Ge", 0.5041, 0.9959, 0.2758], ["Ge", 0.7459, 0.2541, 0.2758], ["Ge", 0.5041, 0.4959, 0.2758], ["Ge", 0.7459, 0.7541, 0.2758], ["Ge", 0.125, 0.375, 0.2288], ["Sn", 0.375, 0.125, 0.2288], ["Ge", 0.125, 0.875, 0.2288], ["Sn", 0.375, 0.625, 0.2288], ["Ge", 0.625, 0.375, 0.2288], ["Sn", 0.875, 0.125, 0.2288], ["Ge", 0.625, 0.875, 0.2288], ["Sn", 0.875, 0.625, 0.2288], ["Ge", 0.0041, 0.2541, 0.1819], ["Ge", 0.2459, 0.9959, 0.1819], ["Ge", 0.0041, 0.7541, 0.1819], ["Ge", 0.2459, 0.4959, 0.1819], ["Ge", 0.5041, 0.2541, 0.1819], ["Ge", 0.7459, 0.9959, 0.1819], ["Ge", 0.5041, 0.7541, 0.1819], ["Ge", 0.7459, 0.4959, 0.1819], ["Ge", 0.125, 0.125, 0.1379], ["Ge", 0.375, 0.375, 0.1379], ["Ge", 0.125, 0.625, 0.1379], ["Ge", 0.375, 0.875, 0.1379], ["Ge", 0.625, 0.125, 0.1379], ["Ge", 0.875, 0.375, 0.1379], ["Ge", 0.625, 0.625, 0.1379], ["Ge", 0.875, 0.875, 0.1379], ["Ge", 0.9945, 0.006, 0.0938], ["Ge", 0.261, 0.2414, 0.094], ["Ge", 0.0099, 0.4914, 0.0909], ["Ge", 0.2443, 0.756, 0.0935], ["Ge", 0.5107, 0.9921, 0.0922], ["Ge", 0.7441, 0.2608, 0.0923], ["Ge", 0.4952, 0.5054, 0.0963], ["Ge", 0.7614, 0.7442, 0.0942], ["Ge", 0.1437, 0.365, 0.0494], ["Sn", 0.3998, 0.1285, 0.0403], ["Ge", 0.1238, 0.886, 0.0511], ["Sn", 0.3767, 0.6329, 0.0445], ["Ge", 0.6228, 0.3978, 0.0504], ["Sn", 0.8729, 0.1378, 0.0415], ["Ge", 0.6432, 0.8685, 0.0499], ["Sn", 0.8898, 0.6257, 0.039], ["Ge", 0.0462, 0.2358, 0.9989], ["Ge", 0.2276, 0.0203, 0.0045], ["Ge", 0.0018, 0.7929, 0.9968], ["Ge", 0.2767, 0.4683, 0.0011], ["Ge", 0.5098, 0.2946, 0.9981], ["Ge", 0.7736, 0.9703, 0.9984], ["Ge", 0.545, 0.7312, 0.0033], ["Ge", 0.6971, 0.5554, 0.003], ["N", 0.175, 0.2609, 0.5658], ["Ti", 0.9767, 0.2829, 0.9037], ["O", 0.8286, 0.5932, 0.7204], ["N", 0.1783, 0.4281, 0.7387], ["O", 0.4238, 0.8849, 0.5671], ["O", 0.4949, 0.6542, 0.8367], ["O", 0.3008, 0.3355, 0.6653], ["Ti", 0.1945, 0.6187, 0.5669], ["N", 0.5487, 0.2083, 0.7985], ["O", 0.6446, 0.2743, 0.5464], ["O", 0.3895, 0.3805, 0.9803], ["Al", 0.4639, 0.7083, 0.8908], ["Al", 0.6949, 0.3623, 0.9252], ["Ti", 0.5227, 0.2929, 0.8508], ["O", 0.144, 0.6441, 0.7057], ["Al", 0.3011, 0.4623, 0.7741], ["Ti", 0.6692, 0.2619, 0.6604], ["Al", 0.175, 0.9705, 0.6335], ["Al", 0.4244, 0.3702, 0.694], ["Al", 0.4752, 0.5901, 0.7257], ["N", 0.8149, 0.3313, 0.4837], ["O", 0.1311, 0.8838, 0.679], ["Al", 0.7993, 0.4356, 0.621], ["Ti", 0.8647, 0.995, 0.917], ["N", 0.8145, 0.9232, 0.5968], ["N", 0.9816, 0.9693, 0.5192], ["Ti", 0.9334, 0.9308, 0.8246], ["Al", 0.116, 0.2835, 0.7531], ["N", 0.4578, 0.9305, 0.4916], ["Al", 0.7408, 0.6131, 0.9099], ["Al", 0.9453, 0.6564, 0.6037], ["O", 0.1222, 0.1322, 0.4781], ["O", 0.8186, 0.1951, 0.8108], ["O", 0.4451, 0.8614, 0.8799], ["N", 0.0555, 0.3887, 0.864], ["O", 0.4717, 0.88, 0.7972], ["N", 0.1929, 0.2292, 0.7993], ["Al", 0.363, 0.9905, 0.534], ["O", 0.9448, 0.7632, 0.7315], ["O", 0.5943, 0.6384, 0.904], ["Ti", 0.6018, 0.1267, 0.5327], ["N", 0.5688, 0.3063, 0.7006], ["N", 0.2949, 0.0896, 0.6401], ["O", 0.5436, 0.9502, 0.6583], ["O", 0.4894, 0.7392, 0.7334], ["O", 0.302, 0.2998, 0.4869], ["O", 0.0467, 0.5478, 0.5866], ["O", 0.7928, 0.1548, 0.6314], ["Ti", 0.2916, 0.3392, 0.5417], ["O", 0.409, 0.3237, 0.5845], ["O", 0.0968, 0.6325, 0.8836], ["N", 0.6092, 0.1351, 0.4729], ["Ti", 0.0913, 0.1161, 0.5535], ["O", 0.6538, 0.0176, 0.7842], ["Al", 0.9843, 0.8462, 0.688], ["Ti", 0.8903, 0.0385, 0.6301], ["N", 0.1735, 0.738, 0.5186], ["O", 0.6181, 0.1623, 0.8767], ["N", 0.6294, 0.9831, 0.5591], ["O", 0.0124, 0.9113, 0.9011], ["Al", 0.4272, 0.7247, 0.7919], ["O", 0.7592, 0.5689, 0.8565], ["O", 0.8081, 0.5879, 0.6088], ["O", 0.2122, 0.998, 0.5404], ["O", 0.9762, 0.2204, 0.5382], ["N", 0.1322, 0.1188, 0.9769], ["O", 0.0797, 0.2974, 0.6595], ["O", 0.9675, 0.284, 0.7391], ["O", 0.8562, 0.7033, 0.9209], ["N", 0.8117, 0.9946, 0.861], ["Al", 0.5981, 0.5412, 0.851], ["O", 0.2241, 0.5931, 0.6352], ["Ti", 0.2083, 0.3088, 0.8515], ["Al", 0.7899, 0.7352, 0.74], ["N", 0.4859, 0.8088, 0.9608], ["Ti", 0.0906, 0.857, 0.5517], ["Al", 0.1956, 0.6389, 0.9284], ["N", 0.0503, 0.0449, 0.6052], ["O", 0.9651, 0.119, 0.9189], ["O", 0.3289, 0.6772, 0.9114], ["N", 0.6262, 0.7599, 0.57], ["O", 0.5509, 0.4301, 0.8129], ["N", 0.8859, 0.3752, 0.5789], ["Al", 0.4456, 0.0685, 0.6722], ["Ti", 0.765, 0.9958, 0.7385], ["O", 0.2349, 0.47, 0.8239], ["O", 0.3445, 0.657, 0.577], ["N", 0.3295, 0.0503, 0.8062], ["O", 0.2326, 0.9724, 0.8758], ["Al", 0.9555, 0.3426, 0.6864], ["N", 0.8765, 0.9557, 0.7719], ["N", 0.4228, 0.0791, 0.7286], ["O", 0.0244, 0.4389, 0.5068], ["Al", 0.3982, 0.1749, 0.603], ["O", 0.7832, 0.1103, 0.5304], ["Ti", 0.0893, 0.5244, 0.8379], ["Ti", 0.3387, 0.9005, 0.836], ["Al", 0.1538, 0.7305, 0.6566], ["N", 0.8054, 0.3767, 0.6747], ["O", 0.6015, 0.4098, 0.8849], ["N", 0.7278, 0.0277, 0.948], ["Al", 0.2085, 0.2154, 0.6665], ["N", 0.8996, 0.8966, 0.9758], ["Al", 0.3487, 0.7975, 0.5999], ["Ti", 0.0382, 0.3853, 0.5601], ["O", 0.2512, 0.9463, 0.9556], ["O", 0.9951, 0.7295, 0.6489], ["O", 0.4004, 0.3641, 0.75], ["N", 0.6131, 0.2624, 0.9584], ["N", 0.1552, 0.1801, 0.8842], ["Al", 0.6072, 0.1211, 0.9317], ["N", 0.1926, 0.8247, 0.6046], ["O", 0.2895, 0.7719, 0.8135], ["O", 0.604, 0.5221, 0.7282], ["Ti", 0.4847, 0.038, 0.7802], ["Ti", 0.5593, 0.814, 0.6884], ["Al", 0.5579, 0.8603, 0.5312], ["Ti", 0.1678, 0.4788, 0.6855], ["O", 0.5118, 0.5492, 0.6051], ["Ti", 0.6464, 0.6438, 0.6067], ["Ti", 0.9962, 0.6039, 0.7345], ["O", 0.7148, 0.8551, 0.4992], ["Al", 0.1889, 0.085, 0.835], ["O", 0.4288, 0.1223, 0.5511], ["O", 0.74, 0.3676, 0.7601], ["O", 0.4071, 0.7493, 0.6482], ["N", 0.6514, 0.7444, 0.65], ["O", 0.3725, 0.2999, 0.8613], ["O", 0.0865, 0.7372, 0.9527], ["O", 0.0141, 0.3281, 0.9563], ["N", 0.6517, 0.3798, 0.6158], ["Ti", 0.6545, 0.8898, 0.608], ["Ti", 0.4053, 0.9186, 0.9336], ["O", 0.9341, 0.764, 0.8428], ["Ti", 0.1277, 0.0492, 0.9175], ["O", 0.3772, 0.5897, 0.7674], ["O", 0.2263, 0.4825, 0.5432], ["Ti", 0.9888, 0.7536, 0.899], ["O", 0.5174, 0.1658, 0.6368], ["O", 0.4745, 0.0544, 0.941], ["Ti", 0.5475, 0.4021, 0.5747], ["Al", 0.7404, 0.4686, 0.718], ["O", 0.7676, 0.1509, 0.7215], ["Al", 0.8516, 0.6442, 0.82], ["O", 0.4065, 0.524, 0.6822], ["O", 0.7003, 0.8479, 0.7193], ["O", 0.6124, 0.6505, 0.4771], ["O", 0.1947, 0.5165, 0.9594], ["Ti", 0.7147, 0.099, 0.8313], ["Al", 0.8279, 0.2445, 0.7593], ["Al", 0.2933, 0.1397, 0.7594], ["O", 0.1897, 0.1766, 0.7203], ["O", 0.8265, 0.3136, 0.9039], ["O", 0.0625, 0.0123, 0.8207], ["O", 0.0064, 0.4875, 0.6888], ["Al", 0.3849, 0.6001, 0.6331], ["O", 0.7497, 0.7073, 0.7896], ["O", 0.891, 0.9632, 0.6807], ["Ti", 0.8208, 0.2699, 0.5407], ["N", 0.9832, 0.5703, 0.7928], ["Ti", 0.8049, 0.9551, 0.5393], ["Ti", 0.5715, 0.3367, 0.7647], ["O", 0.9769, 0.7609, 0.5649], ["O", 0.7347, 0.5002, 0.95], ["O", 0.5208, 0.4627, 0.5188]]}, "definitions": "The barrier for holes is the channel's valence edge less the insulator's, and that for electrons is the insulator's conduction edge less the channel's. By our own rule, the glass's valence edge passes over one filled level for every 20 anions, which in oxides usually puts it 0.2 to 0.7 eV under the highest, and with nitrogen can put it further. Its conduction edge passes over up to as many empty levels that are spread over fewer than ten atoms.", "notes_on_the_results": {"caveats": ["The channel has next to no gap in this calculation, and any that the real one has would lower the barrier for electrons."], "why_null": "Most of this design's stacks have no gap, so charge can cross their interfaces and pin the line-up. The mean barriers are left null, as are those of each stack with no gap."}, "run_times": ["r²SCAN and HSE06 on the channel's crystal in our DFT code (8 atoms): 55 s on 16 vCPUs (Intel Xeon).", "melt, quench and vibrations of the glass with PET-MAD, 6 runs (116 atoms): 3,328 to 3,561 s each on 4 vCPUs (AMD EPYC).", "r²SCAN relaxation of the glass in our DFT code, 6 runs (116 atoms): 139 to 421 s each on 16 vCPUs (AMD EPYC, Intel Xeon).", "levels of the glass in our DFT code, once with HSE06 and twice with dielectric-dependent PBE0, 6 runs (116 atoms): 267 to 682 s each on 16 vCPUs (AMD EPYC, Intel Xeon).", "melt and quench of the insulator on the channel with PET-MAD, 10 runs (253 atoms): 645 to 1,975 s each on 16 vCPUs (AMD EPYC, Intel Xeon).", "r²SCAN relaxation of the stack in our DFT code, 10 runs (253 atoms): 251 to 527 s each on 16 vCPUs (AMD EPYC, Intel Xeon)."]}